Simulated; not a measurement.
{"material": "β-In₀.₂₅Ga₁.₇₅O₃/β-Al₀.₂₅In₀.₂₅Ga₁.₅O₃ on β-In₀.₂₅Ga₁.₇₅O₃(−201)", "family": "junctions of β-Ga₂O₃'s alloys", "design": {"substrate": "beta-In0.25Ga1.75O3", "face": "-201", "first": "beta-In0.25Ga1.75O3", "second": "beta-Al0.25In0.25Ga1.5O3"}, "junction": "β-In₀.₂₅Ga₁.₇₅O₃/β-Al₀.₂₅In₀.₂₅Ga₁.₅O₃ on β-In₀.₂₅Ga₁.₇₅O₃(−201)", "structure": "β-gallia", "substrate": "β-In₀.₂₅Ga₁.₇₅O₃", "face": "(−201)", "method": {"program": "dft", "version": "0.2.0 for most permittivities and relaxations of superlattices", "settings": "PAW at 520 eV. Each layer is relaxed in r²SCAN as a strained bulk crystal. Its band edges are those of a dielectric-dependent hybrid, which is PBE0 with its share of exact exchange set once to the inverse of the layer's electronic permittivity in r²SCAN. r²SCAN adds the shifts from a finer k-mesh and from spin–orbit coupling. The potentials at the atoms of an r²SCAN superlattice line up the two layers, whose middles are held while the interfaces relax, and the barriers are the mean of its two interfaces'."}, "check_against_measurements": {"summary": "The barrier for electrons was compared with 10 measured junctions of β-(Al,Ga)₂O₃ on β-Ga₂O₃ (Bhuiyan et al., 2020, 2021 and 2023; Wakabayashi et al., 2018), each a valence offset from photoemission plus measured gaps, with up to 52% Al, which was rounded to eighths. Its mean error was 0.07 eV in a value and 0.12 eV in a change between two junctions, but nine of the ten come from one laboratory and are uncertain by 0.15 to 0.2 eV, and four are on (100), which isn't offered here since its calculated value depends by up to 0.2 eV on where the alloy's cell is cut. The barrier for holes, on which the type of alignment rests, failed its check, and the face's effect, alloys with In or more Al, other substrates and the gaps are unchecked.", "properties": {"barrier for electrons": {"bar": "met", "least_change_taken_as_resolved": "0.2 eV"}}, "failed": {"barrier for holes": "an error in a change of 0.133 eV, against a bar of 0.06 and 0.125 for predicting no change"}}, "warnings": "An alloy is one small ordered cell, the interfaces are undoped, and the atoms don't vibrate. Whether a layer could be grown, or would relax its strain, separate or take another structure, is untested.", "definitions": "The barrier for electrons is the second layer's conduction edge less the first's, and that for holes is the first's valence edge less the second's. Of the four methods, the last is the result, and the only one that the check against measurements speaks of. The substrate only sets the lattice in the plane. Strain is positive under tension, against a lattice that in an alloy is interpolated linearly between calculated ones.", "barriers_from_the_first_layer_into_the_second_eV": {"r²SCAN": {"electrons": 0.134, "holes": -0.066}, "HSE06": {"electrons": 0.118, "holes": -0.068}, "dielectric-dependent hybrid": {"electrons": 0.145, "holes": -0.02}, "that hybrid with spin–orbit coupling": {"electrons": 0.145, "holes": -0.02}}, "calculated_alignment": "between straddling and staggered, as one barrier is under 0.1 eV", "layers": [{"material": "β-In₀.₂₅Ga₁.₇₅O₃", "is_an_ordered_model_of_an_alloy": true, "strains_along_the_cell_vectors_in_the_plane_percent": [0.0, 0.0], "principal_strains_in_the_plane_percent": [-0.0, 0.0], "strain_along_the_growth_percent": 0.03, "mean_bonds_A": {"In–O": 2.142, "Ga–O": 2.011, "Ga–O in tetrahedra": 1.848}, "electronic_permittivity_r2scan": 3.82, "share_of_exact_exchange": 0.262, "orbitals_of_the_edges_r2scan": {"valence": {"O 2p": 0.982, "Ga 4p": 0.007, "Ga 3d": 0.006}, "conduction": {"O 2s": 0.308, "O 2p": 0.014, "In 5s": 0.106, "Ga 4s": 0.559, "Ga 4p": 0.011}}, "gap_eV": {"r²SCAN": 2.783, "HSE06": 3.915, "dielectric-dependent hybrid": 4.756, "that hybrid with spin–orbit coupling": 4.757}, "structure_before_relaxing_A": {"symbols": ["O", "O", "O", "O", "O", "O", "O", "O", "O", "O", "O", "O", "In", "Ga", "Ga", "Ga", "Ga", "Ga", "Ga", "Ga"], "cell": [[14.995654, 0.0, 0.0], [0.0, 3.086, 0.0], [3.46135, 0.0, 4.729733]], "positions": [[3.345361, 0.0, 1.026352], [10.843188, 1.543, 1.026352], [13.282868, 0.0, 1.040541], [5.785041, 1.543, 1.040541], [8.355102, 0.0, 1.253379], [15.852929, 1.543, 1.253379], [10.101902, 0.0, 3.476354], [2.604075, 1.543, 3.476354], [5.174136, 0.0, 3.689192], [12.671963, 1.543, 3.689192], [15.111643, 0.0, 3.703381], [7.613816, 1.543, 3.703381], [5.11929, 0.0, 0.028378], [12.617117, 1.543, 0.028378], [13.337713, 0.0, 4.701355], [5.839886, 1.543, 4.701355], [14.978665, 0.0, 1.820947], [7.480838, 1.543, 1.820947], [3.478339, 0.0, 2.908786], [10.976166, 1.543, 2.908786]]}, "structure_after_relaxing_A": {"symbols": ["O", "O", "O", "O", "O", "O", "O", "O", "O", "O", "O", "O", "In", "Ga", "Ga", "Ga", "Ga", "Ga", "Ga", "Ga"], "cell": [[14.995654, 0.0, 0.0], [0.0, 3.086, 0.0], [3.481851, 0.0, 4.731256]], "positions": [[3.206685, -0.0, 1.059394], [10.903146, 1.543, 0.997963], [13.280183, -0.0, 1.02944], [5.880425, 1.543, 1.167697], [8.443379, 0.0, 1.260191], [15.778235, 1.543, 1.264427], [10.295207, 0.0, 3.406928], [2.577216, 1.543, 3.489884], [5.056504, -0.0, 3.746156], [12.752542, 1.543, 3.714278], [15.132689, -0.0, 3.696684], [7.507068, 1.543, 3.657412], [5.129507, -0.0, -0.009239], [12.626587, 1.543, 0.000212], [13.410438, 0.0, 4.715072], [5.731563, 1.543, 4.720733], [14.944267, -0.0, 1.82943], [7.576245, 1.543, 1.7968], [3.408294, -0.0, 2.919248], [11.134867, 1.543, 2.84985]]}}, {"material": "β-Al₀.₂₅In₀.₂₅Ga₁.₅O₃", "is_an_ordered_model_of_an_alloy": true, "strains_along_the_cell_vectors_in_the_plane_percent": [0.46, 0.52], "principal_strains_in_the_plane_percent": [0.46, 0.52], "strain_along_the_growth_percent": -0.41, "mean_bonds_A": {"In–O": 2.143, "Al–O": 1.959, "Ga–O": 2.014, "Ga–O in tetrahedra": 1.85}, "electronic_permittivity_r2scan": 3.72, "share_of_exact_exchange": 0.269, "orbitals_of_the_edges_r2scan": {"valence": {"O 2p": 0.985, "Ga 3d": 0.01}, "conduction": {"O 2s": 0.301, "O 2p": 0.036, "In 5s": 0.123, "Al 3s": 0.038, "Ga 4s": 0.488, "Ga 4p": 0.012}}, "gap_eV": {"r²SCAN": 2.85, "HSE06": 3.965, "dielectric-dependent hybrid": 4.88, "that hybrid with spin–orbit coupling": 4.881}, "structure_before_relaxing_A": {"symbols": ["O", "O", "O", "O", "O", "O", "O", "O", "O", "O", "O", "O", "In", "Al", "Ga", "Ga", "Ga", "Ga", "Ga", "Ga"], "cell": [[14.995654, 0.0, 0.0], [0.0, 3.086, 0.0], [3.438072, 0.0, 4.697088]], "positions": [[3.34031, 0.0, 1.019268], [10.838137, 1.543, 1.019268], [13.277747, 0.0, 1.033359], [5.77992, 1.543, 1.033359], [8.348933, 0.0, 1.244728], [15.84676, 1.543, 1.244728], [10.084792, 0.0, 3.452359], [2.586965, 1.543, 3.452359], [5.155979, 0.0, 3.663728], [12.653806, 1.543, 3.663728], [15.093416, 0.0, 3.67782], [7.595589, 1.543, 3.67782], [5.119151, 0.0, 0.028183], [12.616978, 1.543, 0.028183], [13.314575, 0.0, 4.668905], [5.816748, 1.543, 4.668905], [14.969703, 0.0, 1.808379], [7.471876, 1.543, 1.808379], [3.464023, 0.0, 2.888709], [10.96185, 1.543, 2.888709]]}, "structure_after_relaxing_A": {"symbols": ["O", "O", "O", "O", "O", "O", "O", "O", "O", "O", "O", "O", "In", "Al", "Ga", "Ga", "Ga", "Ga", "Ga", "Ga"], "cell": [[14.995654, 0.0, 0.0], [0.0, 3.086, 0.0], [3.48746, 0.0, 4.691613]], "positions": [[3.189008, 0.0, 1.061659], [10.974704, 1.543, 0.974389], [13.266024, 0.0, 0.961274], [5.903139, 1.543, 1.147926], [8.479477, 0.0, 1.249778], [15.754611, 1.543, 1.256645], [10.315821, 0.0, 3.382749], [2.520081, 1.543, 3.500031], [5.027711, 0.0, 3.709642], [12.791958, 1.543, 3.672412], [15.175167, 0.0, 3.678225], [7.503451, 1.543, 3.628267], [5.119848, 0.0, -0.00061], [12.618499, 1.543, -0.000707], [13.455967, 0.0, 4.674924], [5.713856, 1.543, 4.680873], [14.909708, 0.0, 1.810737], [7.598043, 1.543, 1.770041], [3.354319, 0.0, 2.926626], [11.159749, 1.543, 2.831252]]}}], "superlattice": {"thicknesses_A": {"β-Al₀.₂₅In₀.₂₅Ga₁.₅O₃": 14.1, "β-In₀.₂₅Ga₁.₇₅O₃": 14.2}, "atoms_held": [1, 4, 7, 10, 13, 16, 19, 22, 25, 28, 31, 34, 37, 40, 43, 46, 49, 52, 55, 58, 61, 64, 67, 70, 73, 76, 79, 82, 85, 88, 91, 94, 97, 100, 103, 106, 109, 112, 115, 118], "structure_before_relaxing_A": {"symbols": ["O", "O", "O", "O", "O", "O", "O", "O", "O", "O", "O", "O", "O", "O", "O", "O", "O", "O", "O", "O", "O", "O", "O", "O", "O", "O", "O", "O", "O", "O", "O", "O", "O", "O", "O", "O", "In", "In", "In", "Al", "Al", "Al", "Ga", "Ga", "Ga", "Ga", "Ga", "Ga", "Ga", "Ga", "Ga", "Ga", "Ga", "Ga", "Ga", "Ga", "Ga", "Ga", "Ga", "Ga", "O", "O", "O", "O", "O", "O", "O", "O", "O", "O", "O", "O", "O", "O", "O", "O", "O", "O", "O", "O", "O", "O", "O", "O", "O", "O", "O", "O", "O", "O", "O", "O", "O", "O", "O", "O", "In", "In", "In", "Ga", "Ga", "Ga", "Ga", "Ga", "Ga", "Ga", "Ga", "Ga", "Ga", "Ga", "Ga", "Ga", "Ga", "Ga", "Ga", "Ga", "Ga", "Ga", "Ga", "Ga"], "cell": [[14.995654, 0.0, 0.0], [0.0, 3.086, 0.0], [5.912279, 0.0, 28.268607]], "positions": [[3.189008, 0.0, 1.061659], [6.676468, 0.0, 5.753272], [10.163928, 0.0, 10.444885], [10.974704, 1.543, 0.974389], [14.462164, 1.543, 5.666002], [2.95397, 1.543, 10.357615], [13.266024, 0.0, 0.961274], [1.75783, 0.0, 5.652887], [5.24529, 0.0, 10.3445], [5.903139, 1.543, 1.147926], [9.390599, 1.543, 5.839539], [12.878059, 1.543, 10.531152], [8.479477, 0.0, 1.249778], [11.966937, 0.0, 5.941391], [15.454397, 0.0, 10.633004], [0.758957, 1.543, 1.256645], [4.246417, 1.543, 5.948258], [7.733877, 1.543, 10.639871], [10.315821, 0.0, 3.382749], [13.803281, 0.0, 8.074362], [17.290741, 0.0, 12.765975], [2.520081, 1.543, 3.500031], [6.007541, 1.543, 8.191644], [9.495001, 1.543, 12.883257], [5.027711, 0.0, 3.709642], [8.515171, 0.0, 8.401255], [12.002631, 0.0, 13.092868], [12.791958, 1.543, 3.672412], [16.279418, 1.543, 8.364025], [4.771224, 1.543, 13.055638], [15.175167, 0.0, 3.678225], [3.666973, 0.0, 8.369838], [7.154433, 0.0, 13.061451], [7.503451, 1.543, 3.628267], [10.990911, 1.543, 8.31988], [14.478371, 1.543, 13.011493], [11.032127, 0.0, 28.267997], [8.607308, 0.0, 4.691003], [12.094768, 0.0, 9.382616], [18.530778, 1.543, 28.2679], [1.110305, 1.543, 4.690906], [4.597765, 1.543, 9.382519], [13.455967, 0.0, 4.674924], [16.943427, 0.0, 9.366537], [5.435233, 0.0, 14.05815], [5.713856, 1.543, 4.680873], [9.201316, 1.543, 9.372486], [12.688776, 1.543, 14.064099], [14.909708, 0.0, 1.810737], [3.401514, 0.0, 6.50235], [6.888974, 0.0, 11.193963], [7.598043, 1.543, 1.770041], [11.085503, 1.543, 6.461654], [14.572963, 1.543, 11.153267], [3.354319, 0.0, 2.926626], [6.841779, 0.0, 7.618239], [10.329239, 0.0, 12.309852], [11.159749, 1.543, 2.831252], [14.647209, 1.543, 7.522865], [3.139015, 1.543, 12.214478], [13.669065, 0.0, 15.134233], [17.150916, 0.0, 19.865489], [5.637113, 0.0, 24.596745], [6.369872, 1.543, 15.072802], [9.851723, 1.543, 19.804058], [13.333574, 1.543, 24.535314], [8.746909, 0.0, 15.104279], [12.22876, 0.0, 19.835535], [15.710611, 0.0, 24.566791], [16.342805, 1.543, 15.242536], [4.829002, 1.543, 19.973792], [8.310853, 1.543, 24.705048], [3.910105, 0.0, 15.33503], [7.391956, 0.0, 20.066286], [10.873807, 0.0, 24.797542], [11.244961, 1.543, 15.339266], [14.726812, 1.543, 20.070522], [18.208663, 1.543, 24.801778], [5.761933, 0.0, 17.481767], [9.243784, 0.0, 22.213023], [12.725635, 0.0, 26.944279], [13.039596, 1.543, 17.564723], [16.521447, 1.543, 22.295979], [20.003298, 1.543, 27.027235], [15.518884, 0.0, 17.820995], [19.000735, 0.0, 22.552251], [7.486932, 0.0, 27.283507], [8.219268, 1.543, 17.789117], [11.701119, 1.543, 22.520373], [15.18297, 1.543, 27.251629], [10.599415, 0.0, 17.771523], [14.081266, 0.0, 22.502779], [17.563117, 0.0, 27.234035], [17.969448, 1.543, 17.732251], [6.455645, 1.543, 22.463507], [9.937496, 1.543, 27.194763], [15.591887, 0.0, 14.0656], [4.078084, 0.0, 18.796856], [7.559935, 0.0, 23.528112], [8.093313, 1.543, 14.075051], [11.575164, 1.543, 18.806307], [15.057015, 1.543, 23.537563], [8.877164, 0.0, 18.789911], [12.359015, 0.0, 23.521167], [15.840866, 0.0, 28.252423], [16.193943, 1.543, 18.795572], [19.675794, 1.543, 23.526828], [8.161991, 1.543, 28.258084], [10.410993, 0.0, 15.904269], [13.892844, 0.0, 20.635525], [17.374695, 0.0, 25.366781], [18.038625, 1.543, 15.871639], [6.524822, 1.543, 20.602895], [10.006673, 1.543, 25.334151], [13.870674, 0.0, 16.994087], [17.352525, 0.0, 21.725343], [5.838722, 0.0, 26.456599], [6.601593, 1.543, 16.924689], [10.083444, 1.543, 21.655945], [13.565295, 1.543, 26.387201]]}, "structure_after_relaxing_A": {"symbols": ["O", "O", "O", "O", "O", "O", "O", "O", "O", "O", "O", "O", "O", "O", "O", "O", "O", "O", "O", "O", "O", "O", "O", "O", "O", "O", "O", "O", "O", "O", "O", "O", "O", "O", "O", "O", "In", "In", "In", "Al", "Al", "Al", "Ga", "Ga", "Ga", "Ga", "Ga", "Ga", "Ga", "Ga", "Ga", "Ga", "Ga", "Ga", "Ga", "Ga", "Ga", "Ga", "Ga", "Ga", "O", "O", "O", "O", "O", "O", "O", "O", "O", "O", "O", "O", "O", "O", "O", "O", "O", "O", "O", "O", "O", "O", "O", "O", "O", "O", "O", "O", "O", "O", "O", "O", "O", "O", "O", "O", "In", "In", "In", "Ga", "Ga", "Ga", "Ga", "Ga", "Ga", "Ga", "Ga", "Ga", "Ga", "Ga", "Ga", "Ga", "Ga", "Ga", "Ga", "Ga", "Ga", "Ga", "Ga", "Ga"], "cell": [[14.995654, 0.0, 0.0], [0.0, 3.086, 0.0], [5.912279, 0.0, 28.268607]], "positions": [[3.190937, 0.0, 1.055671], [6.676468, 0.0, 5.753272], [10.170757, 0.0, 10.43389], [10.980651, 1.543, 0.959702], [14.462164, 1.543, 5.666002], [2.95104, 1.543, 10.356], [13.276555, 0.0, 0.946605], [1.75783, 0.0, 5.652887], [5.241224, 0.0, 10.340509], [5.903584, 1.543, 1.140671], [9.390599, 1.543, 5.839539], [12.872304, 1.543, 10.535394], [8.482056, 0.0, 1.242798], [11.966937, 0.0, 5.941391], [15.448923, 0.0, 10.627825], [0.763532, 1.543, 1.249913], [4.246417, 1.543, 5.948258], [7.736335, 1.543, 10.644088], [10.315578, 0.0, 3.37642], [13.803281, 0.0, 8.074362], [17.278928, 0.0, 12.759926], [2.519749, 1.543, 3.497645], [6.007541, 1.543, 8.191644], [9.550948, 1.543, 12.859224], [5.026147, 0.0, 3.708772], [8.515171, 0.0, 8.401255], [12.034023, 0.0, 13.099992], [12.788658, 1.543, 3.66785], [16.279418, 1.543, 8.364025], [4.744524, 1.543, 13.069215], [15.174217, 0.0, 3.675146], [3.666973, 0.0, 8.369838], [7.106501, -0.0, 13.054951], [7.504288, 1.543, 3.62446], [10.990911, 1.543, 8.31988], [14.490174, 1.543, 13.012044], [11.032995, 0.0, 28.257802], [8.607308, 0.0, 4.691003], [12.098297, 0.0, 9.37526], [18.54267, 1.543, 28.255626], [1.110305, 1.543, 4.690906], [4.595005, 1.543, 9.378665], [13.45355, 0.0, 4.669383], [16.943427, 0.0, 9.366537], [5.396267, -0.0, 14.077712], [5.71344, 1.543, 4.677343], [9.201316, 1.543, 9.372486], [12.709444, 1.543, 14.07448], [14.915885, 0.0, 1.805123], [3.401514, 0.0, 6.50235], [6.883364, 0.0, 11.186742], [7.599575, 1.543, 1.762912], [11.085503, 1.543, 6.461654], [14.5702, 1.543, 11.1543], [3.353973, 0.0, 2.920835], [6.841779, 0.0, 7.618239], [10.377024, 0.0, 12.290678], [11.157271, 1.543, 2.819063], [14.647209, 1.543, 7.522865], [3.128087, 1.543, 12.211878], [13.667361, -0.0, 15.140152], [17.150916, 0.0, 19.865489], [5.630329, -0.0, 24.608149], [6.36323, 1.543, 15.088131], [9.851723, 1.543, 19.804058], [13.336607, 1.543, 24.53705], [8.736569, -0.0, 15.118618], [12.22876, 0.0, 19.835535], [15.715037, -0.0, 24.570534], [16.341761, 1.543, 15.24977], [4.829002, 1.543, 19.973792], [8.316569, 1.543, 24.700443], [3.906259, -0.0, 15.342106], [7.391956, 0.0, 20.066286], [10.87908, -0.0, 24.802603], [11.240668, 1.543, 15.346255], [14.726812, 1.543, 20.070522], [18.206571, 1.543, 24.79797], [5.762455, -0.0, 17.488415], [9.243784, 0.0, 22.213023], [12.737121, 0.0, 26.949914], [13.040214, 1.543, 17.567185], [16.521447, 1.543, 22.295979], [19.947898, 1.543, 27.052716], [15.520604, -0.0, 17.822158], [19.000735, 0.0, 22.552251], [7.45589, -0.0, 27.276779], [8.22259, 1.543, 17.793895], [11.701119, 1.543, 22.520373], [15.208891, 1.543, 27.239162], [10.600279, -0.0, 17.774904], [14.081266, 0.0, 22.502779], [17.610267, 0.0, 27.240807], [17.968582, 1.543, 17.736326], [6.455645, 1.543, 22.463507], [9.925618, 1.543, 27.194058], [15.591106, -0.0, 14.07536], [4.078084, 0.0, 18.796856], [7.556721, -0.0, 23.534894], [8.081537, 1.543, 14.087507], [11.575164, 1.543, 18.806307], [15.059698, 1.543, 23.541178], [8.879612, -0.0, 18.795197], [12.359015, 0.0, 23.521167], [15.879286, 0.0, 28.233278], [16.194159, 1.543, 18.799393], [19.675794, 1.543, 23.526828], [8.141517, 1.543, 28.248323], [10.404639, -0.0, 15.909704], [13.892844, 0.0, 20.635525], [17.380379, -0.0, 25.373924], [18.036355, 1.543, 15.879032], [6.524822, 1.543, 20.602895], [10.00919, 1.543, 25.332958], [13.871207, -0.0, 16.999973], [17.352525, 0.0, 21.725343], [5.791326, -0.0, 26.476178], [6.604085, 1.543, 16.937083], [10.083444, 1.543, 21.655945], [13.575995, 1.543, 26.389974]]}}, "run_times": ["r²SCAN relaxation of a strained layer in the DFT code, 2 runs (20 atoms): 65 to 70 s each on 16 vCPUs (Intel Xeon).", "r²SCAN bands and permittivity of a strained layer in the DFT code, 2 runs (20 atoms): 94 to 97 s each on 16 vCPUs (Intel Xeon).", "r²SCAN, HSE06, dielectric-dependent hybrid and spin–orbit levels of a strained layer in the DFT code, 2 runs (20 atoms): 73 to 138 s each on 16 vCPUs (Intel Xeon).", "r²SCAN relaxation of the superlattice (120 atoms): 137 s on 16 vCPUs (AMD EPYC)."]}